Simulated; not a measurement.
{"formula": "Sc2SeS2", "space_group": "Immm", "property": "doping limits", "method": {"name": "r²SCAN supercells of the charged native defects, at one k-point, corrected for their size, and set against HSE06's band edges", "program": "VASP 6.6.1, with our DFT code for the band edges and the permittivity, and pydefect 0.10.1 for the correction", "known_error": "Where two crystals' limits differed by 0.75 eV or more, the one with the lower value had reached the higher measured carrier density in 26 of 26 p-type pairs, mostly against three oxides, and 36 of 47 n-type ones, and in wide gaps the limits can be too hopeful by 0.7 eV or more."}, "notes": ["The limits are from vacancies of Sc, Se and S; interstitial Sc, Se and S; the antisites S on Sc, Se on Sc, Sc on S and Sc on Se. Net charges are in brackets, with any spin. With its electrons paired, each is taken at its usual charges, or, if it has none, at growing charges of both signs, up to one that is too great for it, and beyond 4 only as far as its ions' full charges lead. Unpaired electrons are tried where one of those states has a level for them. A listed state needn't be the defect's stable one anywhere in the gap, and at a high charge may include carriers that the host traps beside it. The supercell has 50 atoms, and its images lie 10.9 Å apart. There, at one mean-value k-point, away from Γ, VASP relaxed 77 defect structures with PBEsol, and then, with r²SCAN, each defect's best at each charge that it held. A relaxation stops, often at its first step in the second functional, once it is predicted to gain under 4 meV more in the first or 8 meV in the second, and that gain is counted. One that runs out of steps may have up to 50 meV left. The size correction (after Kumagai and Oba) uses a static permittivity of 15 to 22 by axis.", "A limit is the Fermi level at which the first of these native defects costs nothing, and says nothing of whether a dopant dissolves or is shallow.", "The remaining notes are on the crystal's structure and ground state.", "The gap in r²SCAN is typically 20 to 30% too narrow, by our tests."], "values": {"host_band_gap_eV": 2.13, "p_type_limit_above_valence_band_eV": 0.64, "n_type_limit_below_conduction_band_eV": -0.42, "growth_for_these_limits": "the best for each doping"}, "structure": {"cell": {"a": 3.765, "b": 5.112, "c": 11.86}, "sites": [["Sc", "4i", 0, 0, 0.1631], ["Se", "2b", 0, 0.5, 0.5], ["S", "4j", 0.5, 0, 0.3098]], "relaxed_in": "r²SCAN", "starting_structure": "a calculated one, made by putting other elements into a structure from the Materials Project or the Crystallography Open Database and relaxing it with the learned potential PET-OMat"}, "ground_state": {"method": "r²SCAN", "program": "our DFT code", "energy_above_hull_meV_per_atom": 13, "magnetic_order": "none"}, "notes_on_the_results": {"notes": ["Aligned by the mean electrostatic potential, HSE06's valence-band top lies 0.27 eV below r²SCAN's, and its conduction-band bottom 0.28 eV above r²SCAN's, whose gap is 1.59 eV with the supercell's settings. The chemical potentials are bounded by the crystal's competing phases, calculated in our DFT code with r²SCAN at 0 K. Any lower form of its own formula is ignored. These energies put the crystal 13 meV per atom above its competing phases of other formulas, which is within the functional's error, so it is taken as level with them, which narrows the chemical potentials' range or fixes them.", "p-type limit: 0.64 eV, counted from the valence-band top into the gap. With the Fermi level there, interstitial Sc (3+) costs nothing. This is with chemical potentials, counted from the elements at 0 K, of −4.92 eV for Sc, 0.00 eV for Se and −0.38 eV for S, in equilibrium with elemental Se, solid Sc₂S₃ from the Materials Project and solid Sc₂Se₃ from the Materials Project.", "In that growth, with the Fermi level at the valence-band top, the formation energies, in the order in which the donors would pin it, are −1.92 eV for interstitial Sc (3+), −0.34 eV for interstitial Sc (2+, spin 1/2), 0.07 eV for Sc on S (5+), 0.93 eV for Sc on Se (5+), 0.41 eV for the S vacancy (2+), 0.94 eV for Sc on S (4+, spin 1/2), 0.67 eV for the Se vacancy (2+), 1.37 eV for Sc on Se (4+, spin 1/2), 2.23 eV for Sc on S (3+), 2.38 eV for Sc on Se (3+), 1.26 eV for Se on Sc (+), 3.93 eV for Sc on S (2+, spin 1/2), 3.93 eV for Sc on Se (2+, spin 1/2), 2.29 eV for S on Sc (+), 6.23 eV for Sc on Se (+, spin 1) and 6.42 eV for Sc on S (+). Interstitial Sc (3+) has 2 Se at 2.68 Å and 4 S at 2.69 Å.", "n-type limit: −0.42 eV, counted from the conduction-band bottom into the gap, and so inside the band. Only with the Fermi level there would the Sc vacancy (3−) cost nothing. This is with chemical potentials, counted from the elements at 0 K, of −2.62 eV for Sc, −1.54 eV for Se and −1.92 eV for S, in equilibrium with solid Sc₂S₃ from the Materials Project, solid Sc₂Se₃ from the Materials Project and solid Sc₃S₄ (structure by analogy). The limit depends on how stable solid Sc₃S₄ really is, for which only a predicted structure was used.", "In that growth, with the Fermi level at the conduction-band bottom, the formation energies, in the order in which the acceptors would pin it, are 1.27 eV for the Sc vacancy (3−), 2.37 eV for interstitial Se (3−, spin 1/2), 2.09 eV for interstitial Se (2−), 3.40 eV for S on Sc (3−), 2.46 eV for interstitial S (2−, spin 1), 4.02 eV for Se on Sc (3−), 3.08 eV for the Sc vacancy (2−, spin 1/2), 4.34 eV for Se on Sc (2−, spin 1/2), 2.18 eV for interstitial Se (−, spin 1/2), 4.59 eV for S on Sc (2−, spin 1/2), 2.78 eV for interstitial S (−, spin 1/2), 4.87 eV for Sc on Se (−), 5.36 eV for Se on Sc (−) and 5.76 eV for S on Sc (−). Where a defect costs more at a greater charge, by these energies it never takes that charge with the Fermi level in the gap. Around the Sc vacancy (3−), its 4 nearest S (at first 2.57 Å away) move about 0.1 Å outwards, and its 2 nearest Se (at first 2.70 Å away) move about 0.05 Å outwards.", "S on Sc (3+), S on Sc (2+), Se on Sc (3+) and Se on Sc (2+) are left out, since each doesn't hold that charge here, and takes electrons from the valence band or from distant atoms. The S vacancy (2−), the S vacancy (−), the Se vacancy (2−), the Se vacancy (−), S on Sc (5−), S on Sc (4−), Se on Sc (5−), Se on Sc (4−), Sc on S (−), Sc on Se (3−) and Sc on Se (2−) are left out, since each doesn't hold that charge here, and gives electrons to the conduction band or to distant atoms. Whether a defect holds a charge was tested only in PBEsol or r²SCAN, so a state that is left out might be held with the Fermi level between r²SCAN's band edge and HSE06's. The n-type limit lies beyond r²SCAN's own band edge, so such a state could pin the Fermi level sooner. A hole or an electron in a wide orbital that is made of a band's own states is taken to move with that band's edge from r²SCAN to HSE06. The formation energies above include that change, which is 0.55 eV for Sc on S (+), 0.55 eV for Sc on Se (+, spin 1), 0.27 eV for the Sc vacancy (2−, spin 1/2), 0.28 eV for interstitial S (−, spin 1/2) and 1.10 eV for Sc on Se (−)."]}, "run_times": {"this_property": ["Our DFT code, r²SCAN single point (5 atoms, 72 k-points): 5 s on 4 vCPUs (AMD EPYC).", "Our DFT code, HSE06 single point with band energies (5 atoms, 72 k-points, bands at 3 k-points): 80 s on 16 vCPUs (AMD EPYC).", "Our DFT code, r²SCAN single point with band energies (5 atoms, 243 k-points, bands at 4 k-points): 9 s on 4 vCPUs (AMD EPYC).", "Our DFT code, r²SCAN DFPT Γ-point phonons, permittivity and Born charges with their ground state (5 atoms, 144 k-points, further k-points of its own for the field's response): 17 s on 16 vCPUs (AMD EPYC).", "pydefect, finite-size charge corrections, 112 runs: 1 to 5 s each on 4 vCPUs, summing to 4.6 min.", "Its runs, timed or not, include those on the perfect crystal, and any on an element, but not those behind its hull of competing phases."]}}